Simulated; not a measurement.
{"formula": "K2NpIr3O12", "space_group": "R-3m", "property": "plasma frequency and Fermi velocity", "method": {"name": "r²SCAN", "program": "The DFT code and BoltzTraP2 26.3.1", "known_error": "In our tests on 28 metals, its plasma frequencies missed the measured ones by 13% in the median and were mostly too high, most of all in the magnets Fe and FeSn, at 1.7 and 2.6 times the measured."}, "notes": ["BoltzTraP2 interpolated the bands from 4395 irreducible k-points. The sums over the Fermi surface are at 300 K, without spin–orbit coupling, averaged over magnetic domains. The plasma frequency is Drude's, unscreened. All electrons are taken to have one mean free path λ, which isn't calculated. Correlations that make electrons heavier are left out.", "In reality an actinide's 5f bands are much changed by spin–orbit coupling and by correlation, which are left out, so these figures are only a rough guide wherever those bands reach the Fermi level.", "These are the figures of the magnetic order that is given, and can change much with that order.", "The remaining notes are on the crystal's structure and ground state.", "A partly filled 5f shell has several states in r²SCAN, and a calculation can end in one that is up to 0.1 eV per atom above the lowest, with another gap and another ranking of the magnetic orders.", "The ground state's moments on neptunium are the spins alone, without the orbital moments that spin–orbit coupling brings. The real moments on neptunium, and their order, may be quite different, or they may vanish.", "r²SCAN puts the filled 5f levels of neptunium too high and the empty ones too low, which can close a gap, and then makes its magnetic order unreliable.", "Without a U, r²SCAN can turn an insulating oxide or halide with moments into a metal.", "r²SCAN can give a metal moments that are too large, or that the real one lacks, and can choose the wrong order."], "caution": "The crystal's structure or ground state is in some doubt; see the notes after the results.", "structure": {"cell": {"a": 7.132, "c": 18.448}, "sites": [["K", "6c", 0, 0, 0.3885], ["Np", "3a", 0, 0, 0], ["Ir", "9d", 0.5, 0, 0.5], ["O", "18h", 0.1318, 0.8682, 0.1822], ["O", "18h", 0.1377, 0.8623, 0.9374]], "relaxed_in": "r²SCAN", "starting_structure": "a calculated one from the Alexandria database"}, "values": {"plasma_frequency_eV": 1.78, "rms_fermi_velocity_1e5_m_per_s": 2.95, "resistivity_times_mean_free_path_1e-16_ohm_m2": 50.4, "lowest_plasma_frequency_eV": 0.62, "highest_plasma_frequency_eV": 2.14, "resistivity_times_mean_free_path_along_best_axis_1e-16_ohm_m2": 35.6, "resistivity_times_mean_free_path_along_worst_axis_1e-16_ohm_m2": 297, "spin_polarisation_of_current_percent": -16}, "ground_state": {"method": "r²SCAN", "program": "dft", "energy_above_hull_meV_per_atom": 51, "magnetic_order": "ferrimagnetic", "kind_of_order_is_decided_in_this_method": false}, "notes_on_the_results": {"notes": ["The plasma frequency is 2.14 eV in the ab plane and 0.62 along c, with a root mean square of 1.78.", "The resistivity times λ is 35.6 × 10⁻¹⁶ Ω m² in the ab plane and 297 along c, with a harmonic mean of 50.4.", "The mean plasma frequency is 1.15 eV for the majority spin and 1.36 eV for the minority spin, which add in squares. In these sums the two spins have 0.09 and 0.12 states per eV and atom, with root-mean-square velocities of 2.97 and 2.93 × 10⁵ m/s. With one relaxation time, the current's spin polarisation is 16%, in favour of the minority spin.", "The remaining notes are on the crystal's structure and ground state.", "The magnetic order is undecided, since the orders that were compared may have ended in different structures or states.", "In its magnetic order, a distortion strains the crystal by up to 0.3% and shifts atoms by up to 0.04 Å, which is averaged out in the structure that is given.", "The ground state leaves out spin–orbit coupling, which is strong on Ir, and can change or remove the moments, and with them the order and any gap.", "A further run with spin–orbit coupling ended with markedly other moments than the ground state's, which may or may not be the coupling's doing."]}, "run_times": {"this_property": ["r²SCAN single point with band energies, 18 runs (18 atoms, 392 k-points, spin-polarised): from 59 s (bands at 88 k-points) to 5.1 min (bands at 549 k-points) on 16 vCPUs, summing to 58 min.", "BoltzTraP2, band interpolation and Boltzmann transport, 4 runs (18 atoms, 14 bands): from 4 s (88 irreducible k-points) to 12 s (1,550 irreducible k-points) on 4 vCPUs (AMD EPYC), summing to 26 s.", "BoltzTraP2, band interpolation and Boltzmann transport (18 atoms, 14 bands, 4,395 irreducible k-points): 65 s on 32 vCPUs (AMD EPYC).", "Together these used 16 vCPU-hours."]}}